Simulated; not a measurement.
{"formula": "NaVO2(IO3)2·H2O", "space_group": "P2_1", "property": "orbital make-up of the electronic states", "method": {"name": "r²SCAN+rVV10, with Löwdin's projections of the states", "program": "our DFT code", "known_error": "In our tests on 61 crystals, our DFT code and VASP agreed within 0.05 eV on a centre and 1 point on a share nine times in ten, but another choice of orbitals often changes a share by 10 to 60% of itself, and typically moves a centre by 0.1 eV, or by 0.3 for an early metal's d and 0.7 for a metal's p."}, "notes": ["Our DFT code projects the states on free atoms' orbitals, made orthogonal by Löwdin's method, and our own script averages over energy, so counts and shares are approximate.", "A shell's centre is the mean energy of the middle 80% of its filled states, over all its element's atoms, and its marks are the means around their 10% and 90% points. Its count includes its share of the bonds, so a formally empty shell has one too.", "What a shell has below the lowest energy that is counted, as in the 2s bands of N, O and F, is left out, so its count can be short.", "Energies are from the valence-band top, and states are counted down to −12 eV. A shell may have gaps between its marks, so its centre is a mean and needn't be a level. Weight in a distant band can pull a mark far out, and the centre too.", "The shares of the highest filled and the lowest empty state are means over any states that are degenerate with them. Those within 0.3 eV can differ, since a flatter band nearby can outweigh that state.", "The rest of the states lies in shells that aren't named, such as most elements' outer s, or in no orbital, as between the atoms. Most metals' empty p shells aren't projected on, so their neighbours' counts and shares take in part of that weight.", "These states are calculated without spin–orbit coupling, which would split I 5p.", "The remaining notes are on the crystal's structure and ground state.", "In a chromate or an alkali metal's vanadate, the gap in r²SCAN+rVV10 can be too wide, as four were by 15 to 23% in our tests."], "values": {"filled_shells": {"V 3d": {"electrons_per_atom": 3.0, "centre_eV": -2.84, "lower_mark_eV": -4.8, "upper_mark_eV": -1.4}, "H 1s": {"electrons_per_atom": 0.4, "centre_eV": -6.54, "lower_mark_eV": -7.1, "upper_mark_eV": -3.6}, "I 5p": {"electrons_per_atom": 2.2, "centre_eV": -5.11, "lower_mark_eV": -7.4, "upper_mark_eV": -1.9}, "O 2p": {"electrons_per_atom": 4.9, "centre_eV": -2.36, "lower_mark_eV": -5.8, "upper_mark_eV": -0.6}}, "shares_within_0.3_eV_of_the_valence_band_top_percent": {"O 2p": 85, "I 5p": 5, "V 3d": 1, "the rest": 9}, "shares_within_0.3_eV_of_the_conduction_band_bottom_percent": {"V 3d": 63, "O 2p": 24, "I 5p": 9, "the rest": 4}, "shares_of_the_highest_filled_state_percent": {"O 2p": 83, "I 5p": 5, "V 3d": 2, "the rest": 10}, "shares_of_the_lowest_empty_state_percent": {"V 3d": 63, "O 2p": 22, "I 5p": 9, "the rest": 5}}, "structure": {"cell": {"a": 8.95, "b": 5.051, "c": 9.108, "beta": 111.42}, "sites": [["Na", "2a", 0.0377, 0, 0.3204], ["V", "2a", 0.2731, 0.4774, 0.618], ["H", "2a", 0.0308, 0.4776, 0.1634], ["H", "2a", 0.1178, 0.2922, 0.0835], ["I", "2a", 0.324, 0.0665, 0.9385], ["I", "2a", 0.3729, 0.6463, 0.3114], ["O", "2a", 0.1176, 0.3446, 0.1868], ["O", "2a", 0.1187, 0.2928, 0.5336], ["O", "2a", 0.1227, 0.2002, 0.8806], ["O", "2a", 0.2174, 0.7008, 0.7181], ["O", "2a", 0.2487, 0.8493, 0.1523], ["O", "2a", 0.2558, 0.713, 0.4388], ["O", "2a", 0.3909, 0.2371, 0.7877], ["O", "2a", 0.4242, 0.3062, 0.0888], ["O", "2a", 0.479, 0.4078, 0.5813]], "relaxed_in": "r²SCAN+rVV10", "starting_structure": "a calculated one from the Materials Project"}, "ground_state": {"method": "r²SCAN+rVV10", "program": "our DFT code", "energy_above_hull_meV_per_atom": 0, "magnetic_order": "none"}, "run_times": {"this_property": ["Our DFT code, r²SCAN+rVV10 single point with density of states (30 atoms, 45 k-points, 539-point k-mesh for the density of states): 1.9 min on 16 vCPUs (AMD EPYC)."]}}